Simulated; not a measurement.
{"formula": "ZnSiO3", "space_group": "Ibam", "property": "band gap under pressure", "method": {"name": "r²SCAN, from cells of slightly less and more volume with the shape and atoms relaxed, at 0 K", "program": "dft", "known_error": "In our tests of r²SCAN on nine mostly stiff crystals without moments, the gap's dE/d ln V was on average 1.0 eV from the measured one and its dE/dP 7 meV per GPa, though a soft crystal's error per GPa can be many times that."}, "notes": ["The remaining notes are on the crystal's structure and ground state.", "The gap in r²SCAN is typically 20 to 30% too narrow, by our tests."], "caution": "Some of these results are doubtful; see the notes after them.", "structure": {"cell": {"a": 9.385, "b": 9.628, "c": 5.469}, "sites": [["Zn", "8g", 0, 0.1887, 0.25], ["Si", "8j", 0.2085, 0.4179, 0], ["O", "8f", 0.3345, 0, 0.25], ["O", "8j", 0.1189, 0.2742, 0], ["O", "8j", 0.12, 0.8962, 0]], "relaxed_in": "r²SCAN", "starting_structure": "a calculated one from the Materials Project"}, "values": {"gap_slope_with_pressure_meV_per_GPa": null, "gap_slope_with_log_volume_eV": null, "least_direct_gap_slope_with_log_volume_eV": null, "hydrostatic_bulk_modulus_GPa": 32.1}, "measured": ["Measured on ZnSiO3 (ilmenite): bulk modulus 216 GPa (K' assumed 4, static compression XRD).", "Measured on Zn2Si2O6 (high-pressure P21/c clinopyroxene): bulk modulus 68 GPa (K0 of high-pressure phase)."], "ground_state": {"method": "r²SCAN", "program": "dft", "energy_above_hull_meV_per_atom": 39, "band_gap_eV": 4.34, "magnetic_order": "none"}, "notes_on_the_results": {"notes": ["With 2% less and more volume (steps of 0.02 in ln V), and the shape and atoms relaxed, the pressure changes by +0.77 and −0.51 GPa, which is a bulk modulus of 32.1 GPa. Each 1% of volume changes a by 0.05%, b by 0.94% and c by 0.01%.", "The r²SCAN gap changes by 0 meV when squeezed and by −13 meV when stretched. Those make no single slope. The squeezed side alone gives a dE/d ln V of 0.00 eV and the stretched side −0.63, and neither counts as a result.", "The least direct gap changes by +42 meV when squeezed and by −33 meV when stretched. Those make no single slope. The squeezed side alone gives a dE/d ln V of −2.08 eV and the stretched side −1.67, and neither counts as a result.", "In this method a strain lowers the structure's energy, so it is mechanically unstable, and these results are for it with its symmetry kept.", "The remaining notes are on the crystal's structure and ground state.", "Another structure of this formula, a measured one (COD 2106565) in space group C2/c, lies 11 meV per atom below the crystal."]}, "run_times": {"this_property": ["r²SCAN relaxation in a fixed cell, 6 runs (20 atoms, 160 k-points): from 11 s (3 steps) to 23 s (6 steps) on 16 vCPUs, summing to 95 s.", "r²SCAN single point with band energies, 3 runs (20 atoms, 45 k-points, bands at 50 k-points): 4 to 8 s each on 16 vCPUs (AMD EPYC), summing to 19 s.", "Together these used 30 vCPU-minutes."]}}